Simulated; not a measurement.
{"title": "Si₂H₆(g) → SiH₃* + SiH₃*, at two top atoms that face each other across a trough (bare In and bare P) on InP(110)", "sort": "dissociative adsorption", "process": "epitaxy on InP from the vapour, or its doping, pretreatment or contamination", "equation": "Si₂H₆(g) → SiH₃* + SiH₃*", "surface": "InP(110): unreconstructed, and the face of cleavage rather than the usual one of growth. It is clean. The site is two top atoms that face each other across a trough (In and P), which are bare. In the equation, * marks a group on the surface.", "molecules": ["disilane"], "series": [{"series": "dissociative adsorption, as the reaction changes (crystal: InP; face: (110); cover of the other sites: none; at two top atoms that face each other across a trough (bare In and bare P))", "what_changes": "the reaction", "here": "Si₂H₆(g) → SiH₃* + SiH₃*"}, {"series": "dissociative adsorption, as the site changes (reaction: Si₂H₆(g) → SiH₃* + SiH₃*; crystal: InP; face: (110); cover of the other sites: none)", "what_changes": "the site", "here": "at two top atoms that face each other across a trough (bare In and bare P)"}, {"series": "dissociative adsorption, as the crystal changes (reaction: Si₂H₆(g) → SiH₃* + SiH₃*; face: (110); cover of the other sites: none; site: two top atoms that face each other across a trough)", "what_changes": "the crystal", "here": "InP, at two top atoms that face each other across a trough (bare In and bare P)"}], "method": {"slab": "The slab has 5 atomic layers, and was built at the bulk's r²SCAN+rVV10 lattice constants. Its lowest layer is held, as is the underside's ending of H. The top's reconstruction and cover were chosen, and weren't tested against others. For this record DFT relaxed all but the 24 held atoms of the slab's 72 (In₃₀P₃₀H₁₂), in a periodic cell of 12.49 by 11.77 Å at 90° (1.47 nm²) that is 27.5 Å high. Any DFT that went into making the slab beforehand, as for its lattice constants, was done in our DFT code, another plane-wave PAW code.", "dft": "Plane-wave PAW DFT in VASP 6.6.1, with a cutoff of 500 eV, a 2×2 mesh of k-points shifted from Γ by 0.5 and 0.5 of a step, Gaussian smearing of 0.02 eV and a dipole correction. Each gas is one molecule in a box, at the same cutoff. The PAW datasets are VASP's H_GW, In_d, P_h and Si, whose projectors are applied in real space on slabs. Structures were converged on r²SCAN+rVV10's own forces, to 0.03 eV/Å unless a doubt says otherwise, by our optimiser, in which a learned potential only chooses the next point. Each energy is then a single point from a fresh start, with its total moment held at a whole number. Where a closed shell on a slab had orbitals that polarise easily, or a narrow gap, a start with opposed moments was tried too, and a triplet if that won, if the gap was narrow or, in r²SCAN+rVV10, if one atom had filled and empty levels close together. A molecule with a small gap was tried at other total moments. Other methods began from r²SCAN+rVV10's moments, and on a slab kept an open shell's total. The lowest state is given, and that search can miss a lower one. The values in HSE06-D3(BJ), rev-vdW-DF2 and RPBE are such single points on r²SCAN+rVV10's structures, and not those methods' own minima or saddles. RPBE has no dispersion term, so can put a state that dispersion binds, as it does a large adsorbed molecule, far too high. Short launches in RPBE start each run, seed its spins, and print the charges of r²SCAN+rVV10's orbitals, which they then hold still. Their energies and forces, of which VASP can warn, aren't used.", "search": "Paths were searched with the potential PET-MAD (PET-MAD-S 1.6, learned from r²SCAN without spin), with D3(BJ) added. From 2 choices of reacting atoms it relaxed 103 poses with the bonds half made, tried to climb from 17 of them to saddles, and drove the bonds from 10 other starts, and found 14 paths, repeats included. The choices were of these sorts: SiH₃ goes to the In atom and SiH₃ to the P atom; SiH₃ goes to the P atom and SiH₃ to the In atom. 4 of the lowest paths were then tried in DFT. The record gives one that runs downhill from the gas if there is one, and otherwise the lowest, preferring those without side reactions. Each saddle has a negative curvature in DFT, and was followed down on both sides. A lower path, or another reaction altogether, may exist. Any barrier between the gas and the path's start wasn't searched for in DFT.", "zero_point_terms": "They are harmonic, from the vibrations of 16 atoms at and around the reacting bonds, with all the others held. Each is for r²SCAN+rVV10's own states, and needn't suit a method whose value is between others. DFT's are from central differences of 0.03 Å, which soften the turning of an X–H, so that a free H₂'s or HF's reads up to about 200i cm⁻¹. "}, "known_errors": ["This sort of step missed our check against measurements. Against 3 measured activation energies of hydrides' and HCl's sticking on Si(001) and Ge(001), with zero-point terms added and the lowest of our mechanisms for each, r²SCAN+rVV10 was off by 0.33 eV on average (98% of their mean size), and too low in each. On the same structures the error was 0.26 eV (77%) in HSE06-D3(BJ), 0.21 eV (62%) in rev-vdW-DF2, 0.19 eV (57%) in RPBE. An apparent activation energy of sticking is only a rough measure of the saddle's energy from the gas. These checks, and any counts of repeated searches, are from calculations in our DFT code, another code. On our DFT code's structures for 81 cases, VASP's barriers and energies differed from that code's by a mean 0.016 eV in r²SCAN+rVV10 (1.4% of their mean size), by 0.009 eV or less in HSE06-D3(BJ) and RPBE (under 1%), and by 0.031 eV in rev-vdW-DF2 (3%). In the 38 quickest of 64 cases that were repeated whole, r²SCAN+rVV10's values differed by a median 0.013 eV (1%). But three of those searches ended with another path or site, and had values up to fourfold, or 1.5 eV, apart.", "In 94 random steps of this kind, a second search with two to four times the tries found a path more than 0.1 eV lower, or one with no barrier, in 6, where barriers averaged 1.0 eV. Six slower ones hadn't ended, and neither search can find a mechanism that wasn't among its routes.", "In our DFT code, a finer k-mesh moved barriers and reaction energies by under 0.01 eV on average (under 1%), and by 0.17 eV at most.", "Energies are electronic ones, extrapolated to no smearing, with no zero-point, thermal or entropy terms and no spin–orbit coupling. They hold for this slab and coverage, and the slab's size wasn't varied for this case."], "reacting_bonds": {"site_and_mechanism": "SiH₃ goes to the In atom and SiH₃ to the P atom", "bonds_to_form": ["Si73–In8", "Si74–P10"], "bonds_to_break": ["Si73–Si74"]}, "outcome": "One saddle was found on the path.", "values": [{"quantity": "barrier", "definition": "The energy of the saddle less that of the adsorbed complex. The path itself starts 0.20 eV above the latter, and no barrier between those two was calculated.", "eV": {"r²SCAN+rVV10": 0.87, "HSE06-D3(BJ)": 0.81, "rev-vdW-DF2": 0.83, "RPBE": 0.93}, "agreement": "The slab's 3 methods with dispersion span 0.06 eV, or 7% of r²SCAN+rVV10's value.", "zero_point_term_to_add_eV": {"r²SCAN+rVV10": 0.0}}, {"quantity": "saddle's energy from the gas", "definition": "The energy of the saddle less that of the reactants apart. It's negative where the saddle lies below the gas's level.", "eV": {"r²SCAN+rVV10": 0.23, "HSE06-D3(BJ)": 0.01, "rev-vdW-DF2": 0.25, "RPBE": 1.13}, "agreement": "The slab's 3 methods with dispersion agree on the sign, and span 0.24 eV, or 104% of r²SCAN+rVV10's value. RPBE, without dispersion, has the same sign as r²SCAN+rVV10.", "zero_point_term_to_add_eV": {"r²SCAN+rVV10": 0.02}}, {"quantity": "reverse barrier", "definition": "The energy of the saddle less that of the path's end.", "eV": {"r²SCAN+rVV10": 0.87, "HSE06-D3(BJ)": 0.86, "rev-vdW-DF2": 0.84, "RPBE": 0.95}, "agreement": "The slab's 3 methods with dispersion span 0.03 eV, or 3% of r²SCAN+rVV10's value.", "zero_point_term_to_add_eV": {"r²SCAN+rVV10": -0.02}}, {"quantity": "largest rise", "definition": "Each method's own largest rise from one state to a later one, between the reactants and the products, among the states that it calculated. In r²SCAN+rVV10 it's from the adsorbed complex to the saddle.", "eV": {"r²SCAN+rVV10": 0.87, "HSE06-D3(BJ)": 0.81, "rev-vdW-DF2": 0.83, "RPBE": 1.13}, "agreement": "The slab's 3 methods with dispersion span 0.06 eV, or 7% of r²SCAN+rVV10's value.", "zero_point_term_to_add_eV": {"r²SCAN+rVV10": 0.0}}, {"quantity": "adsorption energy", "definition": "The energy of the adsorbed complex less that of the reactants apart. It's negative where the gas binds, before it reacts. Only places near the reacting sites were searched.", "eV": {"r²SCAN+rVV10": -0.63, "HSE06-D3(BJ)": -0.81, "rev-vdW-DF2": -0.58, "RPBE": 0.2}, "agreement": "The slab's 3 methods with dispersion agree on the sign, and span 0.23 eV, or 37% of r²SCAN+rVV10's value. RPBE, without dispersion, has the opposite sign to r²SCAN+rVV10.", "zero_point_term_to_add_eV": {"r²SCAN+rVV10": 0.02}}, {"quantity": "reaction energy", "definition": "The energy of the path's end less that of the reactants apart. It's negative where the step releases energy. The product is the minimum in which this path ends, and may not be the lowest.", "eV": {"r²SCAN+rVV10": -0.64, "HSE06-D3(BJ)": -0.86, "rev-vdW-DF2": -0.58, "RPBE": 0.18}, "agreement": "The slab's 3 methods with dispersion agree on the sign, and span 0.28 eV, or 44% of r²SCAN+rVV10's value. RPBE, without dispersion, has the opposite sign to r²SCAN+rVV10.", "zero_point_term_to_add_eV": {"r²SCAN+rVV10": 0.03}}], "rate_constants": {"about": "log₁₀ of rates in s⁻¹ over one saddle at one site, by harmonic transition-state theory. Each takes its method's energies, and r²SCAN+rVV10's quantum vibrations of the atoms that the zero-point terms cover, with those under 50 cm⁻¹ raised to that. The spread is that of the methods with dispersion. It isn't the whole error, since tunnelling, other paths, anharmonic motion and the other atoms' entropy are left out. None is given where a barrier is too low for the theory, or from a molecule that the method binds by under 3kT. They haven't been checked against measurements, and aren't rates of growth or etching.", "tables": [{"of": "From the gas over the saddle. It's for a free site and an ideal gas at 1 Torr, and holds while adsorbed molecules mostly desorb again. None is given where they would mostly fill the site.", "rates": [{"celsius": 400, "log10_per_second": {"r²SCAN+rVV10": -0.8, "HSE06-D3(BJ)": 0.9, "rev-vdW-DF2": -1.0, "RPBE": -7.5}, "spread_in_decades": 1.9}, {"celsius": 550, "log10_per_second": {"r²SCAN+rVV10": -0.3, "HSE06-D3(BJ)": 1.0, "rev-vdW-DF2": -0.5, "RPBE": -5.8}, "spread_in_decades": 1.5}, {"celsius": 700, "log10_per_second": {"r²SCAN+rVV10": 0.0, "HSE06-D3(BJ)": 1.2, "rev-vdW-DF2": -0.1, "RPBE": -4.6}, "spread_in_decades": 1.3}]}, {"of": "From the adsorbed complex over the saddle. The molecule can desorb instead, so this doesn't rank gases by how readily they react.", "rates": [{"celsius": 400, "log10_per_second": {"r²SCAN+rVV10": 5.1, "HSE06-D3(BJ)": 5.5, "rev-vdW-DF2": 5.4, "RPBE": null}, "spread_in_decades": 0.4}, {"celsius": 550, "log10_per_second": {"r²SCAN+rVV10": 6.3, "HSE06-D3(BJ)": 6.6, "rev-vdW-DF2": 6.5, "RPBE": null}, "spread_in_decades": 0.3}, {"celsius": 700, "log10_per_second": {"r²SCAN+rVV10": 7.1, "HSE06-D3(BJ)": 7.4, "rev-vdW-DF2": 7.3, "RPBE": null}, "spread_in_decades": 0.3}]}, {"of": "Backwards from the path's end over the saddle.", "rates": [{"celsius": 400, "log10_per_second": {"r²SCAN+rVV10": 5.3, "HSE06-D3(BJ)": 5.4, "rev-vdW-DF2": 5.6, "RPBE": 4.8}, "spread_in_decades": 0.3}, {"celsius": 550, "log10_per_second": {"r²SCAN+rVV10": 6.5, "HSE06-D3(BJ)": 6.5, "rev-vdW-DF2": 6.7, "RPBE": 6.0}, "spread_in_decades": 0.2}, {"celsius": 700, "log10_per_second": {"r²SCAN+rVV10": 7.3, "HSE06-D3(BJ)": 7.3, "rev-vdW-DF2": 7.5, "RPBE": 6.9}, "spread_in_decades": 0.2}]}]}, "notes": ["HSE06-D3(BJ)'s exact exchange is on VASP's coarser grid (PRECFOCK = Fast). "], "states": {"about": "All of these are r²SCAN+rVV10's, unless a key names another method. An atom's number is its place in the cell, and a bonded neighbour is any atom within about 1.3 times the sum of the covalent radii, which at a saddle can be a mere contact. Energies count from the surface before the step, with any arriving gas far away. An imaginary wavenumber is from DFT's curvature along a direction that the optimiser's model gave, so its size is roughly a lower limit. Stiff vibrations are the harmonic ones above 1300 cm⁻¹, of the atoms around the reacting bonds alone. A slab's gap and edges are those of the whole thin slab at its k-points, surface states and underside included, so they aren't the material's own. Those points omit Γ, so they can overstate even the slab's gap, and serve only to compare states. Where a molecule has no bound empty level, its LUMO is a state of its box. The dipole is the whole cell's, and is positive where its positive end is on top. Bader's charges are from VASP's smooth valence density, in basins that critic2 found, and in tests lay up to 0.23 e from those of our DFT code (about 6% of Si's, and 10% of H's). Bader's charges are left out where their basins were doubtful, and on a slab with covalent bonds between like atoms, where their signs can mislead. Hirshfeld's are on another scale, and are usually several times smaller. ", "in_order": [{"state": "the surface before the step", "is": "a minimum", "bonded_neighbours_Å": {"In8": "P5 2.51, P4 2.51, P20 2.52", "P10": "In1 2.51, In2 2.51, In22 2.57"}, "bader_charges_e": {"In8": 0.84, "P10": -0.79}, "hirshfeld_charges_e": {"In8": 0.29, "P10": -0.26}, "gap_eV": {"r²SCAN+rVV10": 1.96, "HSE06-D3(BJ)": 2.37}, "band_edges_from_the_vacuum_eV": {"r²SCAN+rVV10": {"highest_filled": -5.61, "lowest_empty": -3.66}, "HSE06-D3(BJ)": {"highest_filled": -5.83, "lowest_empty": -3.46}}, "dipole_e_Å": -0.01}, {"state": "the arriving gas", "is": "a molecule of Si₂H₆", "lengths_Å": {"Si73–Si74": 2.33}, "stiff_vibrations_per_cm": [2206, 2213, 2216, 2217, 2226, 2227], "bonded_neighbours_Å": {"Si73": "H78 1.48, H79 1.48, H80 1.48, Si74 2.33", "Si74": "H77 1.48, H75 1.48, H76 1.48, Si73 2.33"}, "bader_charges_e": {"Si73": 1.92, "Si74": 1.92}, "hirshfeld_charges_e": {"Si73": 0.22, "Si74": 0.22}, "homo_lumo_gap_eV": {"r²SCAN+rVV10": 7.19, "HSE06-D3(BJ)": 7.48}}, {"state": "the adsorbed complex", "is": "a minimum off the path, the lowest that was found with the gas whole, which may lie at another site", "energy_eV": -0.63, "lengths_Å": {"Si73–Si74": 2.34, "H75–In8": 2.35, "H80–In9": 2.35}, "stiff_vibrations_per_cm": [2089, 2106, 2200, 2208, 2230, 2237], "bonded_neighbours_Å": {"In8": "P5 2.51, P4 2.52, P20 2.52", "In9": "P5 2.52, P6 2.52, P21 2.52", "Si73": "H78 1.48, H79 1.49, H80 1.50, Si74 2.34", "Si74": "H77 1.48, H76 1.49, H75 1.50, Si73 2.34", "H75": "Si74 1.50", "H80": "Si73 1.50"}, "bader_charges_e": {"In8": 0.87, "In9": 0.87, "Si73": 1.91, "Si74": 1.9, "H75": -0.66, "H80": -0.66, "sum over the atoms from the gas": -0.01}, "hirshfeld_charges_e": {"In8": 0.28, "In9": 0.28, "Si73": 0.21, "Si74": 0.21, "H75": -0.09, "H80": -0.09}, "gap_eV": {"r²SCAN+rVV10": 1.99, "HSE06-D3(BJ)": 2.41}, "dipole_e_Å": 0.21}, {"state": "the path's start", "is": "a minimum", "energy_eV": -0.43, "lengths_Å": {"Si73–In8": 4.21, "Si74–P10": 3.87, "Si73–Si74": 2.35}}, {"state": "the saddle", "is": "a saddle", "energy_eV": 0.23, "lengths_Å": {"Si73–In8": 2.93, "Si74–P10": 2.56, "Si73–Si74": 2.59}, "angles_deg": {"Si74–Si73–In8": 72, "Si73–Si74–P10": 175}, "stiff_vibrations_per_cm": [2119, 2157, 2171, 2189, 2204, 2231], "bonded_neighbours_Å": {"In8": "P4 2.54, P5 2.54, P20 2.60, Si73 2.93", "P10": "In2 2.52, In1 2.53, In22 2.60, Si74 2.56", "Si73": "H80 1.49, H79 1.49, H78 1.49, Si74 2.59, In8 2.93", "Si74": "H76 1.48, H75 1.48, H77 1.49, P10 2.56, Si73 2.59"}, "bader_charges_e": {"In8": 0.86, "P10": -0.94, "Si73": 1.61, "Si74": 2.18, "sum over the atoms from the gas": 0.03}, "hirshfeld_charges_e": {"In8": 0.25, "P10": -0.21, "Si73": 0.13, "Si74": 0.17}, "gap_eV": {"r²SCAN+rVV10": 1.9, "HSE06-D3(BJ)": 2.32}, "dipole_e_Å": -0.04}, {"state": "the path's end", "is": "a minimum", "energy_eV": -0.64, "lengths_Å": {"Si73–In8": 2.6, "Si74–P10": 2.24, "Si73–Si74": 3.78}, "stiff_vibrations_per_cm": [2171, 2180, 2185, 2195, 2218, 2248], "bonded_neighbours_Å": {"In8": "P4 2.58, P5 2.59, P20 2.63, Si73 2.60", "P10": "Si74 2.24, In1 2.56, In2 2.57, In22 2.63", "Si73": "H79 1.49, H80 1.49, H78 1.49, In8 2.60", "Si74": "H76 1.48, H75 1.48, H77 1.49, P10 2.24"}, "bader_charges_e": {"In8": 0.73, "P10": -1.21, "Si73": 1.77, "Si74": 2.46, "sum over the atoms from the gas": 0.41}, "hirshfeld_charges_e": {"In8": 0.18, "P10": -0.19, "Si73": 0.12, "Si74": 0.25}, "gap_eV": {"r²SCAN+rVV10": 1.83, "HSE06-D3(BJ)": 2.27}, "dipole_e_Å": -0.08}]}, "structures": {"about": "Positions in Å of the reacting groups and the atoms that hold them, with the vacuum along +z. The slab is periodic in its plane, so two bonded atoms may be printed a cell apart. The minima and saddles are r²SCAN+rVV10's.", "the path's start": "In1 0.00 11.28 15.32; In2 4.17 11.28 15.33; P4 2.08 4.13 15.97; P5 6.24 4.16 15.98; In8 4.16 5.44 15.37; P10 2.09 10.05 15.97; P20 4.16 7.27 13.65; In22 2.09 8.75 13.75; Si73 3.50 5.15 19.53; Si74 3.06 7.06 18.24; H75 3.38 8.32 18.95; H76 3.96 7.06 17.02; H77 1.67 7.10 17.72; H78 4.19 4.12 18.72; H79 4.36 5.54 20.67; H80 2.22 4.60 20.05", "the saddle": "In1 -0.10 11.32 15.31; In2 4.26 11.36 15.29; P4 2.03 4.03 15.98; P5 6.26 4.11 15.99; In8 4.12 5.45 15.69; P10 2.09 10.19 15.82; P20 4.14 7.21 13.78; In22 2.10 8.74 13.65; Si73 3.76 6.13 18.52; Si74 2.87 8.11 17.10; H75 2.54 8.62 18.45; H76 4.16 8.52 16.51; H77 1.80 7.35 16.41; H78 4.42 4.79 18.44; H79 4.63 6.95 19.41; H80 2.46 5.88 19.19", "the path's end": "In1 -0.26 11.45 15.23; In2 4.37 11.43 15.28; P4 2.11 4.10 16.01; P5 6.24 4.06 15.95; In8 4.18 5.63 15.96; P10 2.04 10.37 15.58; P20 4.16 7.17 13.83; In22 2.12 8.65 13.60; Si73 4.52 6.52 18.38; Si74 1.91 9.10 17.41; H75 0.89 9.66 18.32; H76 3.24 9.11 18.06; H77 1.52 7.71 17.04; H78 5.21 5.41 19.08; H79 5.38 7.73 18.51; H80 3.26 6.79 19.12"}, "run_times": ["relaxations with the learned potential PET-MAD and D3(BJ) (72 atoms): 23 s on 8 vCPUs (AMD EPYC).", "search for the step's paths with the learned potential PET-MAD and D3(BJ) (80 atoms): 2,291 s on 16 vCPUs (AMD EPYC).", "r²SCAN+rVV10 relaxation in VASP, with the learned potential PET-MAD choosing the steps, 4 runs (72 to 80 atoms): 741 to 920 s each on 32 vCPUs (AMD EPYC, Intel Xeon).", "r²SCAN+rVV10 single point in VASP, after a rough start in RPBE, 7 runs (72 to 80 atoms): 463 to 965 s each on 32 vCPUs (AMD EPYC, Intel Xeon).", "r²SCAN+rVV10 relaxation of a molecule in VASP, with the learned potential PET-MAD choosing the steps (8 atoms): 123 s on 8 vCPUs (AMD EPYC).", "r²SCAN+rVV10 single point of a molecule in VASP, after a rough start in RPBE (8 atoms): 136 s on 8 vCPUs (AMD EPYC).", "r²SCAN+rVV10 search for saddles and their ends in VASP, with the learned potential PET-MAD choosing the steps (80 atoms): 8,844 s on 32 vCPUs (AMD EPYC).", "rev-vdW-DF2 single point of a molecule in VASP, after a rough start in RPBE (8 atoms): 43 s on 8 vCPUs (AMD EPYC).", "RPBE single point of a molecule in VASP, after a rough start in RPBE (8 atoms): 23 s on 8 vCPUs (AMD EPYC).", "HSE06-D3(BJ) single point of a molecule in VASP, after a rough start in RPBE (8 atoms): 31 s on 8 vCPUs (AMD EPYC).", "rev-vdW-DF2 single point in VASP, after a rough start in RPBE, 4 runs (72 to 80 atoms): 370 to 519 s each on 32 vCPUs (AMD EPYC).", "RPBE single point in VASP, after a rough start in RPBE, 4 runs (72 to 80 atoms): 230 to 462 s each on 32 vCPUs (AMD EPYC).", "HSE06-D3(BJ) single point in VASP, after a rough start in RPBE, 4 runs (72 to 80 atoms): 2,267 to 6,820 s each on 32 vCPUs (AMD EPYC).", "r²SCAN+rVV10 force constants by finite differences in VASP, 4 runs (72 to 80 atoms): 9,875 to 19,084 s each on 32 vCPUs (AMD EPYC, Intel Xeon).", "r²SCAN+rVV10 force constants by finite differences in VASP (8 atoms): 1,720 s on 8 vCPUs (AMD EPYC)."]}